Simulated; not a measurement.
{"formula": "Tl6SnBr8", "space_group": "R-3", "property": "refractive index and optical absorption", "method": {"name": "r²SCAN+rVV10 by independent particles, moved to HSE06's gap, without excitons, local fields, phonons or spin–orbit coupling", "program": "dft", "known_error": "In our tests on 54 crystals with direct gaps over 1.2 eV, it missed the refractive index measured below the gap by 3% on average, while Abbe numbers were about a quarter too high, and absorption near the edge was often only half the measured."}, "notes": ["If p, d or f levels of Tl form a band edge, spin–orbit coupling mixes them, which can brighten a weak or forbidden transition, though not one that parity forbids.", "The onsets share the error of HSE06's gap. In our tests on ten halides of Tl or Pb, HSE06 without spin–orbit coupling missed the measured gap by 0.3 eV on average, either way.", "In our tests on five halides of Tl or Pb, HSE06's gap with the coupling was 0.4 to 1.0 eV narrower than the measured one.", "Coordinates of k are in the reciprocal axes of the conventional cell.", "The remaining notes are on the crystal's structure and ground state.", "Without spin–orbit coupling, the gap in r²SCAN+rVV10 of a halide of Tl or Pb is typically about 10% too narrow.", "With spin–orbit coupling a gap in r²SCAN+rVV10 is usually too narrow, so it needn't be nearer the real one than the gap without."], "caution": "Some of these results are doubtful; see the notes after them.", "structure": {"cell": {"a": 9.709, "c": 19.192}, "sites": [["Tl", "18f", 0.0134, 0.4008, 0.9221], ["Sn", "3a", 0, 0, 0], ["Br", "6c", 0, 0, 0.3331], ["Br", "18f", 0.0037, 0.2528, 0.0873]], "relaxed_in": "r²SCAN+rVV10", "starting_structure": "a calculated one from the Alexandria database"}, "values": {"refractive_index_at_long_wavelengths": 2.26, "electronic_permittivity": 5.09, "refractive_index_at_589_nm": 2.4, "refractive_index_at_589_nm_by_polarisation": {"across c": 2.4, "along c": 2.41}, "birefringence_at_long_wavelengths": 0.005, "birefringence_at_589_nm": 0.013, "abbe_number": 11, "onset_of_direct_absorption_at_1_per_μm_eV": 3.28, "onset_above_band_gap_eV": 0.04, "onset_of_direct_absorption_at_10_per_μm_eV": 3.37, "direct_absorption_at_589_nm_per_μm": 0, "efficiency_of_an_ideal_solar_cell_0.5_μm_thick_by_direct_absorption_percent": 2.3}, "ground_state": {"method": "r²SCAN+rVV10", "program": "dft", "energy_above_hull_meV_per_atom": 35, "magnetic_order": "none"}, "notes_on_the_results": {"notes": ["Every transition is moved up by 0.41 eV, which makes the least direct gap 3.28 eV, as in HSE06. The band gap in HSE06 is 3.24 eV, and without phonons nothing is absorbed between the two.", "The transition across r²SCAN+rVV10's least direct gap, at a point near k = (0.42, 0.28, 0.19), is weak: its Kane energy 2|p|²/m is 0.78 eV, as a mean over polarisations (0.22 across c and 1.9 along c). The first transition at that point whose mean Kane energy is 1 eV or more lies 0.97 eV higher. But absorption is strong just above that gap, so the transition across the least direct gap doesn't describe the edge.", "The polarisations' onsets lie close together: their spread, from where one reaches 1 per μm to where all do, is 0.02 eV.", "Up to 10 eV, the mean ε₂, smoothed by 0.1 eV, has peaks of 2.8 at 3.6 eV and 9.9 at 5.5 eV.", "Spin–orbit coupling, which is left out, narrows the least direct gap by 0.25 eV, and may move the onsets by as much."]}, "run_times": {"this_property": ["HSE06 single point with band energies (15 atoms, 3×3×3 k-mesh, bands at 6 k-points): 40 s on 16 vCPUs (Intel Xeon).", "r²SCAN+rVV10 single point with independent-particle optics (15 atoms, 50 k-points, 163 bands, k·p interpolation between the k-points): 43 s on 4 vCPUs (AMD EPYC).", "r²SCAN+rVV10 single point with independent-particle optics (15 atoms, 50 k-points, 1 k-point for the optics, 36 empty bands): 1.7 min on 4 vCPUs (Intel Xeon).", "Together these used 20 vCPU-minutes."]}}